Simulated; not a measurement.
{"material": "amorphous Y₀.₇Si₀.₃O₁N₀.₄₃ on InGaAs₂", "family": "amorphous insulators on silicon, germanium and other cubic channels", "design": {"channel": "InGaAs2", "host": "Y", "guest": "Si", "share": 0.3, "nitrogen": 0.3}, "what": "one periodic stack of amorphous Y₀.₇Si₀.₃O₁N₀.₄₃ and InGaAs₂(001), with two interfaces", "formula": "Ga24In24Y42As40N28O69Si18", "method": "A stack is periodic, with two abrupt interfaces on InGaAs₂(001), and has no native oxide, interlayer, hydrogen or fixed charge. Both of the channel's faces end in Ga and In. The insulator has just enough extra anions to take the electrons of the faces' cut bonds. The channel is an unstrained, ordered cell of eight atoms, and not a random alloy. The insulator was melted and quenched between the faces by the learned potential PET-MAD, with every mass set to 25 u, under restraints that keep the channel whole, its back bonds free of anions, the anions apart and the film unpolarised. Then r²SCAN relaxed it for up to about eight steps at one k-point, with the channel's inner planes held, and lined up the two sides by the potentials at their atoms. The insulator's edges are medians over 6 cells of the glass alone, which PET-MAD quenched and r²SCAN relaxed. They are from PBE0 with 1/ε∞ of exact exchange, in one snapshot of PET-MAD's zero-point and 300 K vibrations. The channel's edges are HSE06's at r²SCAN's lattice, with the valence edge raised as spin–orbit coupling raises r²SCAN's. The code is our DFT code, but for the channel's lattice and spin–orbit shift and the glass's ε∞, which are VASP's.", "check_against_measurements": {"summary": "This method failed its check, against internal photoemission from one group on 12 channels and photoemission from seven groups on silicon. Between channels, a change in the insulator's conduction edge over the channel's valence edge was 0.68 eV off (root mean square), where 0.5 was allowed and predicting no change gives 0.70. A change of insulator was 0.69 eV off for electrons, against 0.64, and 0.87 for holes, against 0.92. Without silica, both were about twice as far off as predicting no change. Against internal photoemission, the conduction edges of insulators other than silica lay 0.5 eV too low on silicon, on average, and 0.5 eV too high on germanium. Barriers for holes were 0.7 eV too high on average, and Al₂O₃'s and HfO₂'s on silicon 0.9 to 2.3 eV too high. Nine of the alloy channels weren't compared, SiGe among them. The channel's gap, which the barrier for electrons subtracts, is unchecked, as are the density, the permittivity and the bonds.", "properties": {}}, "caveats": ["The potential feels no long-range field, and it sets where the ions near the interface end up, and so the interface's dipole. Melting eight pairs again in r²SCAN moved their mean barriers by up to 0.7 eV, and the standard errors leave that out.", "A stack has a gap if r²SCAN gives it over 0.3 eV at its one k-point. The others are averaged in, and the mean is unsound if they are the majority.", "By our own rule, a cell is partly crystallised if its cations' strongest Bragg peak is over half a perfect crystal's. Glassy ones have 0.15 to 0.4 of it, and some lie between.", "The hybrid's gaps of these glasses can miss those of real films by about 2 eV either way. Silica's is 9.9 eV against a measured 8.9 (Afanas'ev and Stesmans, 2000)."], "this_stack": {"electron_barrier_ev": 3.16, "hole_barrier_ev": 0.894, "r2scan_gap_at_one_k_point_ev": 0.647}, "mean_of_all_stacks": {"electron_barrier_ev": 2.56, "hole_barrier_ev": 1.503, "percent_with_a_gap": 90.0}, "partly_crystallised": false, "strongest_bragg_peak_of_the_cations": 0.157, "mean_atom_of_the_channel_faces": {"bonds_to_insulator_anions": 1.875, "bonds_to_insulator_cations": 0.125, "bonds_along_the_face": 0.0, "share_with_under_four_bonds": 0.188}, "largest_force_left_ev_angstrom": 0.115, "quench_ps": 13.8, "structure_from_learned_potential": {"lattice_angstrom": [[11.782, 0.0, 0.0], [0.0, 11.782, 0.0], [0.0, 0.0, 33.384]], "sites_fractional": [["Ga", 0.0137, 0.0289, 0.4378], ["In", 0.2465, 0.2344, 0.4471], ["Ga", 0.969, 0.4911, 0.4501], ["In", 0.2604, 0.7676, 0.4277], ["Ga", 0.461, 0.9818, 0.445], ["In", 0.7673, 0.2972, 0.4327], ["Ga", 0.512, 0.5234, 0.4434], ["In", 0.7283, 0.7395, 0.4342], ["As", 0.1105, 0.3773, 0.4067], ["As", 0.3842, 0.128, 0.3981], ["As", 0.1068, 0.887, 0.3915], ["As", 0.3914, 0.6254, 0.3946], ["As", 0.6005, 0.3832, 0.3961], ["As", 0.8789, 0.1341, 0.3982], ["As", 0.5969, 0.877, 0.3972], ["As", 0.8902, 0.6289, 0.3986], ["Ga", 0.0046, 0.2555, 0.3542], ["In", 0.2531, 0.0053, 0.3518], ["Ga", 1.0, 0.7515, 0.3518], ["In", 0.2449, 0.4956, 0.3552], ["Ga", 0.4974, 0.2477, 0.3523], ["In", 0.7444, 0.9964, 0.3538], ["Ga", 0.5005, 0.7505, 0.3502], ["In", 0.7525, 0.5042, 0.3533], ["As", 0.1151, 0.125, 0.3088], ["As", 0.385, 0.375, 0.3088], ["As", 0.1151, 0.625, 0.3088], ["As", 0.385, 0.875, 0.3088], ["As", 0.6151, 0.125, 0.3088], ["As", 0.885, 0.375, 0.3088], ["As", 0.6151, 0.625, 0.3088], ["As", 0.885, 0.875, 0.3088], ["Ga", 0.0, 0.0, 0.2647], ["In", 0.25, 0.25, 0.2647], ["Ga", 0.0, 0.5, 0.2647], ["In", 0.25, 0.75, 0.2647], ["Ga", 0.5, 0.0, 0.2647], ["In", 0.75, 0.25, 0.2647], ["Ga", 0.5, 0.5, 0.2647], ["In", 0.75, 0.75, 0.2647], ["As", 0.1151, 0.375, 0.2206], ["As", 0.385, 0.125, 0.2206], ["As", 0.1151, 0.875, 0.2206], ["As", 0.385, 0.625, 0.2206], ["As", 0.6151, 0.375, 0.2206], ["As", 0.885, 0.125, 0.2206], ["As", 0.6151, 0.875, 0.2206], ["As", 0.885, 0.625, 0.2206], ["Ga", 0.0, 0.25, 0.1765], ["In", 0.25, 0.0, 0.1765], ["Ga", 0.0, 0.75, 0.1765], ["In", 0.25, 0.5, 0.1765], ["Ga", 0.5, 0.25, 0.1765], ["In", 0.75, 0.0, 0.1765], ["Ga", 0.5, 0.75, 0.1765], ["In", 0.75, 0.5, 0.1765], ["As", 0.1151, 0.125, 0.1323], ["As", 0.385, 0.375, 0.1323], ["As", 0.1151, 0.625, 0.1323], ["As", 0.385, 0.875, 0.1323], ["As", 0.6151, 0.125, 0.1323], ["As", 0.885, 0.375, 0.1323], ["As", 0.6151, 0.625, 0.1323], ["As", 0.885, 0.875, 0.1323], ["Ga", 0.9995, 0.0017, 0.0896], ["In", 0.2461, 0.2487, 0.0868], ["Ga", 0.0017, 0.5031, 0.0877], ["In", 0.2479, 0.7564, 0.0863], ["Ga", 0.4973, 0.9989, 0.0853], ["In", 0.7554, 0.2498, 0.089], ["Ga", 0.5028, 0.5015, 0.0891], ["In", 0.7341, 0.7721, 0.0885], ["As", 0.107, 0.3726, 0.039], ["As", 0.3682, 0.1189, 0.0388], ["As", 0.1235, 0.8991, 0.0423], ["As", 0.393, 0.6315, 0.0399], ["As", 0.6154, 0.3749, 0.0465], ["As", 0.905, 0.1374, 0.0447], ["As", 0.6076, 0.8835, 0.0371], ["As", 0.8868, 0.65, 0.0493], ["Ga", 0.0013, 0.2473, 0.9871], ["In", 0.205, 0.0454, 0.984], ["Ga", 0.9901, 0.7856, 0.0056], ["In", 0.2971, 0.4499, 0.011], ["Ga", 0.5026, 0.2377, 0.0023], ["In", 0.7299, 0.0572, 0.0101], ["Ga", 0.4841, 0.6984, 0.9763], ["In", 0.7314, 0.5346, 0.0136], ["O", 0.7087, 0.3938, 0.9181], ["Y", 0.4045, 0.0843, 0.5323], ["O", 0.0691, 0.3595, 0.5508], ["O", 0.345, 0.656, 0.5995], ["Y", 0.2772, 0.7304, 0.7186], ["Si", 0.7897, 0.7305, 0.6974], ["O", 0.8452, 0.4415, 0.555], ["O", 0.7746, 0.9464, 0.8419], ["O", 0.6225, 0.6147, 0.9685], ["Y", 0.2876, 0.0677, 0.6827], ["N", 0.4713, 0.066, 0.6581], ["Y", 0.9552, 0.22, 0.8123], ["O", 0.75, 0.1481, 0.5956], ["N", 0.4487, 0.8185, 0.6727], ["O", 0.0162, 0.587, 0.7749], ["Y", 0.0982, 0.9445, 0.7708], ["N", 0.6061, 0.1517, 0.9735], ["Si", 0.8476, 0.416, 0.9355], ["Si", 0.9838, 0.468, 0.5464], ["Y", 0.1701, 0.4862, 0.7897], ["N", 0.533, 0.0041, 0.4928], ["Si", 0.6712, 0.3816, 0.7829], ["N", 0.1174, 0.5197, 0.8543], ["N", 0.8174, 0.3727, 0.7939], ["Y", 0.664, 0.3038, 0.568], ["O", 0.0263, 0.0567, 0.7048], ["Si", 0.1062, 0.8357, 0.9253], ["O", 0.7947, 0.4511, 0.6803], ["O", 0.0588, 0.9038, 0.8843], ["O", 0.4805, 0.3155, 0.6842], ["Y", 0.5264, 0.4565, 0.9338], ["Si", 0.9093, 0.1166, 0.7243], ["Y", 0.7162, 0.763, 0.6098], ["O", 0.5599, 0.3777, 0.5207], ["O", 0.6666, 0.6226, 0.8733], ["O", 0.9065, 0.0656, 0.7707], ["Y", 0.7763, 0.6728, 0.9246], ["Si", 0.5267, 0.6935, 0.6762], ["N", 0.6309, 0.5269, 0.7894], ["O", 0.3731, 0.1184, 0.8164], ["O", 0.4253, 0.4077, 0.8826], ["O", 0.0552, 0.2777, 0.8745], ["O", 0.5767, 0.6495, 0.6326], ["Y", 0.8763, 0.8968, 0.5348], ["Y", 0.4386, 0.9618, 0.784], ["Y", 0.8742, 0.9238, 0.9023], ["N", 0.5545, 0.9898, 0.7297], ["O", 0.3266, 0.9004, 0.4639], ["N", 0.5966, 0.3303, 0.8256], ["Si", 0.0509, 0.4223, 0.8824], ["O", 0.2223, 0.0418, 0.5445], ["Y", 0.5512, 0.6775, 0.76], ["O", 0.2676, 0.0172, 0.7479], ["O", 0.9269, 0.7823, 0.7934], ["N", 0.9602, 0.226, 0.6221], ["O", 0.0706, 0.7671, 0.6166], ["O", 0.8344, 0.4221, 0.4666], ["N", 0.8787, 0.2953, 0.9582], ["Y", 0.7605, 0.7571, 0.8306], ["Si", 0.3226, 0.7707, 0.8191], ["O", 0.058, 0.7568, 0.5398], ["O", 0.8661, 0.6592, 0.73], ["Y", 0.7297, 0.9646, 0.7639], ["O", 0.1576, 0.7149, 0.9082], ["Y", 0.6109, 0.4586, 0.679], ["Y", 0.2676, 0.5572, 0.8949], ["N", 0.3934, 0.8761, 0.8483], ["Si", 0.529, 0.9434, 0.6816], ["O", 0.4028, 0.4665, 0.4766], ["N", 0.9817, 0.8186, 0.9527], ["N", 0.5822, 0.4026, 0.6132], ["O", 0.6432, 0.0853, 0.803], ["Y", 0.5968, 0.0316, 0.6013], ["O", 0.2597, 0.1781, 0.891], ["O", 0.8696, 0.7305, 0.5711], ["Y", 0.5024, 0.5531, 0.5827], ["O", 0.2932, 0.4193, 0.6403], ["O", 0.693, 0.8331, 0.9094], ["Y", 0.4752, 0.2129, 0.8577], ["Si", 0.8829, 0.1081, 0.6076], ["Y", 0.5929, 0.971, 0.9377], ["O", 0.8878, 0.7399, 0.8773], ["Y", 0.3369, 0.8327, 0.6151], ["O", 0.142, 0.0945, 0.4618], ["O", 0.8441, 0.7153, 0.6534], ["N", 0.184, 0.8237, 0.817], ["O", 0.2266, 0.5612, 0.7326], ["Si", 0.9811, 0.7086, 0.7546], ["O", 0.459, 0.9192, 0.5713], ["O", 0.8232, 0.8694, 0.7071], ["O", 0.8148, 0.1533, 0.8601], ["O", 0.3575, 0.2562, 0.5001], ["O", 0.9775, 0.9482, 0.4835], ["Y", 0.4897, 0.7472, 0.8844], ["O", 0.839, 0.5293, 0.9632], ["Y", 0.7419, 0.1958, 0.9245], ["Y", 0.9089, 0.4252, 0.6318], ["N", 0.4558, 0.5887, 0.701], ["N", 0.9947, 0.5554, 0.5024], ["O", 0.5093, 0.1823, 0.5744], ["O", 0.2451, 0.2403, 0.7122], ["Y", 0.5892, 0.1732, 0.7098], ["O", 0.2167, 0.1757, 0.6287], ["O", 0.2126, 0.5909, 0.5287], ["O", 0.6431, 0.3347, 0.7379], ["Y", 0.163, 0.9315, 0.4984], ["O", 0.4213, 0.3628, 0.9772], ["Si", 0.4217, 0.3774, 0.5134], ["O", 0.9388, 0.2501, 0.7252], ["Y", 0.2421, 0.2038, 0.7782], ["N", 0.1145, 0.1791, 0.955], ["Y", 0.2228, 0.5161, 0.5885], ["O", 0.1573, 0.3916, 0.919], ["O", 0.1402, 0.7342, 0.4717], ["O", 0.3692, 0.4165, 0.5574], ["N", 0.6559, 0.9224, 0.6539], ["O", 0.4184, 0.609, 0.9328], ["N", 0.7758, 0.0873, 0.705], ["N", 0.3808, 0.7747, 0.7712], ["N", 0.3602, 0.6394, 0.8426], ["O", 0.1189, 0.0886, 0.8142], ["N", 0.9139, 0.4566, 0.8926], ["O", 0.4759, 0.8262, 0.9454], ["Si", 0.7808, 0.973, 0.6727], ["Y", 0.0303, 0.8765, 0.6674], ["Y", 0.7632, 0.5922, 0.5146], ["Y", 0.0548, 0.7126, 0.8476], ["O", 0.2091, 0.9221, 0.9386], ["O", 0.0267, 0.4213, 0.6793], ["Y", 0.9067, 0.4397, 0.7343], ["O", 0.7631, 0.7814, 0.4945], ["O", 0.7034, 0.9072, 0.5639], ["O", 0.6308, 0.6063, 0.4647], ["Y", 0.4597, 0.4699, 0.82], ["Si", 0.1553, 0.2457, 0.9114], ["Y", 0.746, 0.4521, 0.8513], ["Y", 0.2304, 0.9937, 0.8605], ["Y", 0.3312, 0.4312, 0.7061], ["O", 0.9491, 0.0616, 0.5655], ["O", 0.0896, 0.3237, 0.7847], ["Y", 0.1026, 0.1803, 0.5753], ["O", 0.6323, 0.6615, 0.5536], ["O", 0.6352, 0.8202, 0.7905], ["N", 0.652, 0.7047, 0.703], ["Y", 0.5818, 0.8438, 0.522], ["N", 0.6068, 0.0903, 0.8843], ["O", 0.2184, 0.9047, 0.6604], ["O", 0.7838, 0.0232, 0.9474], ["Si", 0.1083, 0.6529, 0.509], ["Y", 0.0834, 0.2495, 0.6766], ["N", 0.0723, 0.7879, 0.7273], ["Si", 0.7043, 0.0713, 0.8468], ["O", 0.334, 0.384, 0.7815], ["Y", 0.4145, 0.2862, 0.6238], ["Si", 0.0025, 0.6987, 0.5834], ["N", 0.8796, 0.9852, 0.6364], ["N", 0.0219, 0.5553, 0.5864]]}, "structure_after_r2scan": {"lattice_angstrom": [[11.782, 0.0, 0.0], [0.0, 11.782, 0.0], [0.0, 0.0, 33.384]], "sites_fractional": [["Ga", 0.0104, 0.0199, 0.4393], ["In", 0.2464, 0.221, 0.4488], ["Ga", 0.9698, 0.4819, 0.4493], ["In", 0.2561, 0.7595, 0.4274], ["Ga", 0.4652, 0.9651, 0.4446], ["In", 0.7609, 0.2893, 0.4342], ["Ga", 0.511, 0.513, 0.4439], ["In", 0.7275, 0.7267, 0.4349], ["As", 0.1113, 0.3669, 0.4072], ["As", 0.3873, 0.1211, 0.3991], ["As", 0.1047, 0.8819, 0.3914], ["As", 0.3911, 0.6204, 0.395], ["As", 0.5997, 0.3778, 0.3952], ["As", 0.879, 0.131, 0.3991], ["As", 0.6006, 0.868, 0.3966], ["As", 0.8917, 0.623, 0.3982], ["Ga", 0.0038, 0.2529, 0.3546], ["In", 0.2521, 0.0039, 0.3527], ["Ga", 0.9973, 0.7485, 0.3515], ["In", 0.2424, 0.4916, 0.3562], ["Ga", 0.4941, 0.2437, 0.3525], ["In", 0.744, 0.9953, 0.3546], ["Ga", 0.4984, 0.7471, 0.3502], ["In", 0.7509, 0.5011, 0.3537], ["As", 0.1151, 0.125, 0.3088], ["As", 0.385, 0.375, 0.3088], ["As", 0.1151, 0.625, 0.3088], ["As", 0.385, 0.875, 0.3088], ["As", 0.6151, 0.125, 0.3088], ["As", 0.885, 0.375, 0.3088], ["As", 0.6151, 0.625, 0.3088], ["As", 0.885, 0.875, 0.3088], ["Ga", 0.0, 0.0, 0.2647], ["In", 0.25, 0.25, 0.2647], ["Ga", 0.0, 0.5, 0.2647], ["In", 0.25, 0.75, 0.2647], ["Ga", 0.5, 0.0, 0.2647], ["In", 0.75, 0.25, 0.2647], ["Ga", 0.5, 0.5, 0.2647], ["In", 0.75, 0.75, 0.2647], ["As", 0.1151, 0.375, 0.2206], ["As", 0.385, 0.125, 0.2206], ["As", 0.1151, 0.875, 0.2206], ["As", 0.385, 0.625, 0.2206], ["As", 0.6151, 0.375, 0.2206], ["As", 0.885, 0.125, 0.2206], ["As", 0.6151, 0.875, 0.2206], ["As", 0.885, 0.625, 0.2206], ["Ga", 0.0, 0.25, 0.1765], ["In", 0.25, 0.0, 0.1765], ["Ga", 0.0, 0.75, 0.1765], ["In", 0.25, 0.5, 0.1765], ["Ga", 0.5, 0.25, 0.1765], ["In", 0.75, 0.0, 0.1765], ["Ga", 0.5, 0.75, 0.1765], ["In", 0.75, 0.5, 0.1765], ["As", 0.1151, 0.125, 0.1323], ["As", 0.385, 0.375, 0.1323], ["As", 0.1151, 0.625, 0.1323], ["As", 0.385, 0.875, 0.1323], ["As", 0.6151, 0.125, 0.1323], ["As", 0.885, 0.375, 0.1323], ["As", 0.6151, 0.625, 0.1323], ["As", 0.885, 0.875, 0.1323], ["Ga", 0.0019, 0.9969, 0.0901], ["In", 0.2478, 0.2458, 0.086], ["Ga", 0.0048, 0.4983, 0.0873], ["In", 0.2546, 0.7488, 0.0857], ["Ga", 0.4992, 0.9958, 0.0851], ["In", 0.7579, 0.2464, 0.0894], ["Ga", 0.505, 0.4973, 0.0885], ["In", 0.7382, 0.7667, 0.0881], ["As", 0.1053, 0.3654, 0.0382], ["As", 0.3656, 0.1059, 0.04], ["As", 0.1209, 0.8865, 0.0441], ["As", 0.396, 0.6205, 0.0394], ["As", 0.6124, 0.3616, 0.0472], ["As", 0.906, 0.1308, 0.0465], ["As", 0.6095, 0.8784, 0.0382], ["As", 0.8841, 0.6369, 0.0495], ["Ga", 0.0003, 0.2239, 0.9869], ["In", 0.2042, 0.0207, 0.9853], ["Ga", 0.992, 0.7667, 0.0066], ["In", 0.2968, 0.4386, 0.0096], ["Ga", 0.5025, 0.2189, 0.0027], ["In", 0.7343, 0.0511, 0.0094], ["Ga", 0.4899, 0.6721, 0.9746], ["In", 0.7336, 0.5144, 0.0133], ["O", 0.711, 0.37, 0.9181], ["Y", 0.4101, 0.0577, 0.5317], ["O", 0.072, 0.3318, 0.5482], ["O", 0.3481, 0.6302, 0.5991], ["Y", 0.286, 0.6902, 0.7184], ["Si", 0.7924, 0.6905, 0.6958], ["O", 0.8483, 0.4146, 0.5524], ["O", 0.7703, 0.9024, 0.8452], ["O", 0.6259, 0.5873, 0.9684], ["Y", 0.2928, 0.0383, 0.6821], ["N", 0.474, 0.0306, 0.656], ["Y", 0.9545, 0.1826, 0.8125], ["O", 0.7542, 0.1206, 0.5954], ["N", 0.452, 0.7861, 0.6738], ["O", 0.0193, 0.5449, 0.7714], ["Y", 0.1012, 0.9053, 0.7705], ["N", 0.6059, 0.1363, 0.9727], ["Si", 0.8489, 0.3893, 0.9358], ["Si", 0.987, 0.441, 0.5452], ["Y", 0.1714, 0.4476, 0.7903], ["N", 0.538, 0.9762, 0.4923], ["Si", 0.6728, 0.3397, 0.7849], ["N", 0.1202, 0.4886, 0.8547], ["N", 0.8185, 0.3333, 0.7962], ["Y", 0.67, 0.2771, 0.568], ["O", 0.0289, 0.0213, 0.7055], ["Si", 0.1137, 0.805, 0.9275], ["O", 0.7974, 0.4114, 0.6825], ["O", 0.0694, 0.8766, 0.8872], ["O", 0.4832, 0.281, 0.6834], ["Y", 0.5294, 0.4284, 0.9349], ["Si", 0.9111, 0.0788, 0.7249], ["Y", 0.7184, 0.732, 0.6084], ["O", 0.5671, 0.3501, 0.5194], ["O", 0.677, 0.605, 0.8722], ["O", 0.9048, 0.0266, 0.771], ["Y", 0.7924, 0.6467, 0.9246], ["Si", 0.5303, 0.6613, 0.6769], ["N", 0.6324, 0.4857, 0.7904], ["O", 0.3696, 0.0786, 0.8182], ["O", 0.4272, 0.3788, 0.8845], ["O", 0.0544, 0.2467, 0.8754], ["O", 0.5777, 0.6256, 0.6322], ["Y", 0.8809, 0.8718, 0.5357], ["Y", 0.4396, 0.9281, 0.7825], ["Y", 0.8802, 0.9002, 0.904], ["N", 0.5567, 0.9596, 0.7285], ["O", 0.3242, 0.8939, 0.4621], ["N", 0.5976, 0.2916, 0.8279], ["Si", 0.0523, 0.3923, 0.8829], ["O", 0.2273, 0.0216, 0.5439], ["Y", 0.555, 0.6387, 0.7611], ["O", 0.2708, 0.9835, 0.7472], ["O", 0.9434, 0.7452, 0.7921], ["N", 0.9631, 0.1984, 0.6224], ["O", 0.0611, 0.7346, 0.618], ["O", 0.8286, 0.4229, 0.4639], ["N", 0.8762, 0.2673, 0.9584], ["Y", 0.7763, 0.7199, 0.8272], ["Si", 0.3283, 0.7369, 0.8186], ["O", 0.0602, 0.7318, 0.5409], ["O", 0.8716, 0.6255, 0.729], ["Y", 0.7275, 0.9293, 0.7618], ["O", 0.1649, 0.6848, 0.9096], ["Y", 0.6142, 0.4241, 0.6805], ["Y", 0.2728, 0.5238, 0.8949], ["N", 0.4004, 0.8415, 0.8472], ["Si", 0.5323, 0.9104, 0.6805], ["O", 0.4074, 0.4438, 0.476], ["N", 0.9868, 0.7844, 0.9533], ["N", 0.5884, 0.374, 0.6138], ["O", 0.6418, 0.041, 0.8043], ["Y", 0.6022, 0.003, 0.6006], ["O", 0.258, 0.1449, 0.8925], ["O", 0.8693, 0.6959, 0.5687], ["Y", 0.5064, 0.5259, 0.5838], ["O", 0.3014, 0.3935, 0.6384], ["O", 0.7203, 0.8104, 0.9228], ["Y", 0.4771, 0.1738, 0.8579], ["Si", 0.8872, 0.0801, 0.6072], ["Y", 0.6019, 0.9416, 0.9406], ["O", 0.8965, 0.7149, 0.8765], ["Y", 0.3476, 0.8068, 0.6152], ["O", 0.1381, 0.0852, 0.4631], ["O", 0.8366, 0.6621, 0.6512], ["N", 0.1908, 0.7921, 0.8172], ["O", 0.2363, 0.5228, 0.7349], ["Si", 0.9901, 0.6699, 0.7524], ["O", 0.466, 0.8904, 0.57], ["O", 0.8301, 0.8297, 0.7029], ["O", 0.8176, 0.1079, 0.8605], ["O", 0.3633, 0.2332, 0.4996], ["O", 0.9764, 0.9331, 0.4835], ["Y", 0.4934, 0.7154, 0.8822], ["O", 0.8446, 0.5006, 0.9649], ["Y", 0.7421, 0.1706, 0.9218], ["Y", 0.9139, 0.3989, 0.6337], ["N", 0.4577, 0.5547, 0.7003], ["N", 0.9996, 0.5345, 0.5023], ["O", 0.5152, 0.1547, 0.5735], ["O", 0.2464, 0.2093, 0.7124], ["Y", 0.5959, 0.1389, 0.7069], ["O", 0.2205, 0.1507, 0.6289], ["O", 0.2185, 0.5699, 0.5275], ["O", 0.6428, 0.2919, 0.7401], ["Y", 0.1623, 0.9177, 0.498], ["O", 0.4199, 0.3441, 0.9789], ["Si", 0.4291, 0.3539, 0.5125], ["O", 0.9402, 0.2123, 0.7267], ["Y", 0.2412, 0.1675, 0.7783], ["N", 0.1155, 0.1539, 0.9569], ["Y", 0.2285, 0.4913, 0.587], ["O", 0.1572, 0.361, 0.9197], ["O", 0.1421, 0.718, 0.4723], ["O", 0.3761, 0.3926, 0.5563], ["N", 0.6594, 0.8886, 0.653], ["O", 0.4199, 0.5796, 0.934], ["N", 0.7806, 0.0492, 0.7041], ["N", 0.386, 0.7393, 0.7709], ["N", 0.3648, 0.6059, 0.8426], ["O", 0.1193, 0.0519, 0.8136], ["N", 0.9155, 0.4294, 0.893], ["O", 0.4856, 0.7978, 0.9432], ["Si", 0.7863, 0.9373, 0.6708], ["Y", 0.0387, 0.8483, 0.6672], ["Y", 0.7692, 0.5706, 0.5145], ["Y", 0.0646, 0.6842, 0.8492], ["O", 0.2146, 0.8861, 0.9452], ["O", 0.0309, 0.3871, 0.6807], ["Y", 0.909, 0.4012, 0.7362], ["O", 0.7683, 0.7605, 0.4946], ["O", 0.7086, 0.8797, 0.5631], ["O", 0.6238, 0.6019, 0.4657], ["Y", 0.4595, 0.4312, 0.8209], ["Si", 0.1548, 0.2157, 0.9121], ["Y", 0.747, 0.4259, 0.8514], ["Y", 0.2372, 0.9621, 0.8582], ["Y", 0.3318, 0.395, 0.7042], ["O", 0.954, 0.037, 0.5649], ["O", 0.0886, 0.2869, 0.7852], ["Y", 0.1064, 0.1565, 0.5754], ["O", 0.6334, 0.6349, 0.5533], ["O", 0.647, 0.779, 0.7882], ["N", 0.6553, 0.666, 0.7042], ["Y", 0.5866, 0.8144, 0.5214], ["N", 0.6084, 0.0522, 0.8856], ["O", 0.2214, 0.8825, 0.6565], ["O", 0.7939, 0.0102, 0.9495], ["Si", 0.1125, 0.6324, 0.509], ["Y", 0.083, 0.2139, 0.6775], ["N", 0.0831, 0.7492, 0.7256], ["Si", 0.7038, 0.0281, 0.8479], ["O", 0.3329, 0.3407, 0.7856], ["Y", 0.4184, 0.2569, 0.6225], ["Si", 0.0016, 0.6675, 0.5829], ["N", 0.8841, 0.9539, 0.6344], ["N", 0.0259, 0.5253, 0.5857]]}, "definitions": "The barrier for holes is the channel's valence edge less the insulator's, and that for electrons is the insulator's conduction edge less the channel's. By our own rule, the glass's valence edge passes over one filled level for every 20 anions, which in oxides usually puts it 0.2 to 0.7 eV under the highest, and with nitrogen can put it further. Its conduction edge passes over up to as many empty levels that are spread over fewer than ten atoms.", "run_times": ["r²SCAN and HSE06 on the channel's crystal in our DFT code (8 atoms): 279 s on 16 vCPUs (AMD EPYC).", "melt, quench and vibrations of the glass with PET-MAD, 6 runs (107 atoms): 1,615 to 1,729 s each on 4 vCPUs (Intel Xeon).", "r²SCAN relaxation of the glass in our DFT code, 6 runs (107 atoms): 178 to 528 s each on 16 vCPUs (AMD EPYC, Intel Xeon).", "levels of the glass in our DFT code, once with HSE06 and twice with dielectric-dependent PBE0, 6 runs (107 atoms): 208 to 391 s each on 16 vCPUs (AMD EPYC, Intel Xeon).", "melt and quench of the insulator on the channel with PET-MAD, 10 runs (245 atoms): 711 to 1,423 s each on 16 vCPUs (Intel Xeon).", "r²SCAN relaxation of the stack in our DFT code, 10 runs (245 atoms): 233 to 902 s each on 16 vCPUs (AMD EPYC, Intel Xeon)."]}